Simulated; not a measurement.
{"film": "Rh", "face": "Rh(100)", "precursor": "Rh(acac)3", "co_reactants": ["O2", "H2"], "abbreviations": {"Hacac": "acetylacetone (enol), C5H8O2", "acac": "acetylacetonate, C5H7O2"}, "about": "A calculated cycle of thermal atomic layer deposition (ALD), in growth on one face of the film itself, so it says nothing of nucleation on another material. Its values are calculated, and use a measurement only where they say so. The precursor and the process may never have been tried, and volatility wasn't calculated. * marks an adsorbed species, (g) a gas and (s) a solid. Formulas show which atoms are joined, and no multiple bonds.", "caveat": "In rev-vdW-DF2's tests of this slab with Cl, CO and an adatom, a finer k-mesh than the energies' moved an energy of adsorption by up to 0.01 eV (0.6%), a wider cell (where the site was the same) by 0.007 eV (0.4%), and more held layers by 0.02 eV (1.1%), where the percentages are of those energies' mean size.", "series": ["Thermal ALD on Rh(100) with O2 and then H2, in which the metal's precursor changes", "Thermal ALD on Rh(100) from Rh(acac)3, in which the co-reactant changes", "Thermal ALD from Rh(acac)3 and O2 and then H2, in which the film or its face changes"], "conditions": "Rh(acac)3 at 10 Pa for 2 s, then O2 at 100 Pa for 10 s, then H2 at 100 Pa for 10 s, each followed by 5 s in vacuum.", "method": {"slab": "The slab was cut from the crystal at rev-vdW-DF2's lattice (a = 3.811 Å), and is 7.6 Å thick, with its lowest 60% of atoms held. In rev-vdW-DF2 its surface energy is 14% above that of the lowest face that was tried, (111).", "dft": "Plane-wave PAW DFT in our DFT code. Each adsorbed fragment and each step was calculated alone on a slab about 11 to 14 Å wide. Learned potentials proposed poses and paths, and rev-vdW-DF2 gave the structures and the adsorbates' harmonic vibrations. r²SCAN+rVV10, optB88-vdW and RPBE are single points on those. optB88-vdW is close kin to rev-vdW-DF2, so their agreement shows little. RPBE has no dispersion, and can leave a molecule unbound on those structures, which acts as a false barrier to its landing, so its kinetics means little for bulky precursors.", "network": "The steps were listed by rule: the loss of each ligand, the scissions of small fragments, chosen transfers of H and of ligands, and the ways to volatile products. A step outside that list may be faster. A metal complex or silane that any of our cycles doses is taken only in the pose in which it lands, even where a step makes it on the face. Some have a form that is lower by 0.2 to about 2 eV, so such a step can be far too slow. A larger ligand breaks down only by the one or two routes that a rough search with the learned potential PET-MAD found easiest, and takes H in one order. That choice matters: for one Ru precursor, adding other cycles' carbon fragments cut the growth 7 to 600 times, and the precursor's own deposition thousands of times.", "rates": "Harmonic transition-state theory, on the adsorbates' own modes less a saddle's lowest, with those under 50 cm⁻¹ raised to that, and ideal gases with their full entropy. There's no tunnelling, and equivalent paths count once. Diffusion and a molecule's landing in its adsorbed state are assumed to have no barrier. An atom joins or leaves a solid, with no barrier, as a bare adatom. On a flat face a lone one usually lies well above the solid, so the last ligand may leave more easily at a real step or island. A metal atom can also do so with one of the face's O, as at a kink, and in a further run with one halogen. Either can give etching, which may or may not be real. Where DFT's layers of a compound film's own elements, or of Al or Zn, gather into islands, atoms also pass straight between those and the solids, which can speed etching as well as growth, though a step's values are a lone adatom's. Other atoms first have to leave theirs.", "simulation": "Our own mean-field rate equations, with 15 sites a nm² and nothing fitted to measurements, ran from the clean face for up to 100 cycles. Residues can go on building up for thousands, so even a growth that isn't marked as still changing may later fall, or stop. By-products never return, one with a metal, Si or B but no C or H leaves no faster than its vapour pressure in that functional allows (where it isn't also a reactant, and the calculated solids and 100 Pa of O2 can make it up; RPBE's is often many powers of ten above the others', and can give false etching), and the face keeps its structure. In a cycle, residues stay on top and block the face, and a solid that their chemical potentials favour is only noted. The precursor was also run by itself, on the steps that all its cycles on this face share, and once more with its metal's carbides, nitrides, oxides and phosphides free to grow and one atomic layer of the film within reach. Any carbon of its own can also become graphite, with no barrier, in a third such run, and in no other. In those three its own O, and its N except on a nitride, are crowded as its other fragments are. No other solid has a surface of its own, so the model can miss the growth of an oxide that ends a real window. The cycles ended sooner only where they repeated exactly, or were very slow to integrate. Any others are marked as still changing if their deposit varied by over 5% plus 0.005 atoms a nm² in the last 30, unless they swing. A swing's mean can depend on the time steps. Bare foreign adatoms that are under 1e-20 a site name no solid, unless the face also holds islands of them, or bare carbon chains.", "crowding": "A fragment's binding weakens as in DFT's layers of it, or of one with the same two or more atoms other than H, and steeply beyond the densest, which a small cell can make too sharp for a large ligand. Any other, and NH3, is raised by the layer's spreading pressure times its van der Waals footprint, and if it's volatile by at most its binding. Any attraction in DFT's layers is left out, unless single atoms gather into islands. A gas with a calculated vapour pressure counts as volatile above 1e-4 Pa, a sharp switch that can itself start or stop the growth. Only this cycle's own layers lend their curves, so another cycle on this face may crowd the same fragment differently. A molecule that may lie on top of the layer takes almost no room, so one that evaporates slowly can pile up past a layer. A metal complex's saddle is raised as its reactants are, and any other by the mean of its two sides. There are no hydrogen bonds between unlike species, so NH3 and H2O are hindered too much. In 5678 of our rev-vdW-DF2 calculations of a fragment or a saddle in a layer of another, made after this rule was chosen, the mean rise was 0.52 eV, and 0.80 eV by this rule, whose mean error was 0.50 eV (77% of the rises' mean size). 40% of those layers were of O, CO, Cl or F, and 75% on pure metals. A full layer can jam, since a step's products need their whole size in it, which can give a false lack of growth. Growth can be very sensitive to those sizes: making one residue 7% smaller cut one cycle's a hundredfold, and giving fragments that differ only in H their own sizes, in place of one, moved some onsets by over 200 K, in several functionals alike. The model also assumes that H crowds only H, that bare metal atoms crowd only each other, that a co-reactant's own O, N, halogen, Si, B, Al or Zn species crowd only each other (but for O beside a halide or oxide precursor), and that all the rest crowd each other. In DFT's layers those groups do crowd each other. The assumption stands in for a real layer's defects and for reactions on top of it, so the groups' amounts can add up to more than a real face holds. One further run has a single group. Where a layer was calculated in two cells, and its lone fragment binds more strongly in the wider one than in the narrower, that gain is left out, as is any smaller repulsion."}, "checks_against_measurements": ["This model missed our pass mark against published processes (70% of each outcome right, and temperatures within 50 K, better than guessing their median and 75% in order). So did an earlier version, whose cases guided its changes. It ran at its own doses, on flat faces, and is fitted to no case, but wasn't built blind to any. Growth counted, self-limited or not, at any temperature that the paper tried, unless one foreign solid stayed favoured. The figures are rev-vdW-DF2's. Its new cases are too few for a pass. Of 6 processes that grew the metal, it grew it in 3, but all of those are just old cases with one more dose. In 6 that grew an oxide or a nitride, it grew no metal, but nothing else either. For 7 precursors, its temperatures of decomposition were a mean 219 K from the published ones (42% of the absolute temperature; +162 K with its sign), or 120 K (23%; +40 K) if their carbon can become graphite, against 85 K for guessing their median. Many of the published ones are only upper bounds, and one is disputed. On the old cases, which are no test of the changes, it grew the metal in 19 of the 24 that did (RPBE in 4, and rev-vdW-DF2 in 2 if every adsorbate crowds every other), and wrongly in 3 of the 11 that didn't. It was off by 78 K (16%; +58 K) in 18 lowest reported temperatures of growth, against 47 K for guessing, and by 267 K (50%; +255 K) in 8 of decomposition, or 126 K (24%; +37 K) with graphite, against 86 K. Temperatures outside 50 to 650 °C count as those ends, and without graphite 9 of the 15 precursors didn't decompose below 650 °C. Most of the processes that grew the metal burn the ligands of Ru, Rh or Ir, and none confirms the model's growth from a chloride, or of a silicide or an aluminide.", "The model also missed our pass mark on published processes for Co, Cu, Ni, Pt, W and four nitrides, with no silicide or aluminide among them. They were listed beforehand, but the model was then changed after runs on closely related cycles, and a few weren't calculated. In rev-vdW-DF2 it grew the metal in 13 of 15 that did (7 if every adsorbate crowds every other, and 4 in RPBE), though two of those were only a Cu precursor's own decomposition. The count stayed at 13 until more of nitrogen's steps were added, which made it 14, but that came after these results had been seen, so the gain is no test. It grew the metal in just 2 of 12 more that had been set aside as poorer tests. It grew a conducting nitride in 2 of 10 that did, and only from 450 °C. Of 28 that gave an oxide, another nitride or nothing, it wrongly grew the conductor in 11 (4 with that crowding), and nothing in 14. With O₂ or O₃ as the only co-reactant, all 12 processes of Co, Cu, Ni and W really gave oxides, but it gave the metal in 7. It was off by a mean 122 K (23% of the absolute temperature; +89 K with its sign) in 11 lowest reported temperatures of growth, most of all on the nitrides, against 79 K for guessing their median. In 11 temperatures of decomposition, many only bounds and none on Cu or Ni, it was off by 264 K (51%; +264 K), or 135 K (26%; +84 K) with graphite, against 66 K. Those figures count as 650 °C the 2 that didn't grow below that, and the 7 that didn't decompose (1 with graphite).", "Against the tabulated enthalpies of 26 whole reactions of 12 precursors (halides, carbonyls and RuO₄), for each molecule of precursor, the mean absolute error was 1.57 eV (47% of the mean size) in rev-vdW-DF2, 1.59 (47%) in r²SCAN+rVV10, 1.94 (57%) in optB88-vdW and 1.76 (52%) in RPBE. Every one was too far uphill in every method, so the methods' spread doesn't show this error. VASP repeated three of them in all but RPBE, and was a further 0.05 to 0.36 eV uphill (2% to 13% of the error). In rev-vdW-DF2, 93 differences between them of over 0.3 eV (5.1 on average) were 15% off, and 95% had the right sign. So rev-vdW-DF2 missed our pass mark (0.5 eV and 15%). For 3 that burn two precursors' ligands, the mean absolute error was 5.53 eV (8.9% of the mean size) in rev-vdW-DF2, 4.46 (7.1%) in r²SCAN+rVV10, 5.67 (9.1%) in optB88-vdW and 4.88 (7.8%) in RPBE. So rev-vdW-DF2 missed our pass mark (the same).", "Against 15 barriers of small molecules on Ru, Rh, Ir and NiAl, derived from measurements (three are those of functionals that match molecular beams, one of them RPBE), the mean absolute error was 0.41 eV (46% of the mean size) in rev-vdW-DF2, 0.50 (55%) in r²SCAN+rVV10, 0.35 (39%) in optB88-vdW and 0.16 (18%) in RPBE. On average rev-vdW-DF2 put the 7 from the gas 0.56 eV (77%) too low, the 5 splittings on the surface 0.29 eV (31%) too low and the 3 recombinations 0.28 eV (22%) too high. In rev-vdW-DF2, 29 differences between them of over 0.2 eV (0.87 on average) were 58% off, and 86% had the right sign. So rev-vdW-DF2 missed our pass mark (0.2 eV and 25%, with differences under 50% off and 85% right in sign). RPBE met it. Trends between faces are barely tested. No measured case had a halogen, a precursor or a large ligand, or was on Mo or a silicide.", "Against 9 binding energies of H, O and small molecules on Ru, Rh and Ir, derived from measurements, the mean absolute error was 0.33 eV (29% of the mean size) in rev-vdW-DF2, 0.49 (43%) in r²SCAN+rVV10, 0.33 (29%) in optB88-vdW and 0.29 (25%) in RPBE. In rev-vdW-DF2, all of them were too strong. RPBE's error is mostly that of NH₃ and two alkanes, which it binds too weakly or not at all. In rev-vdW-DF2, 7 differences between them of over 0.2 eV (0.61 on average) were 25% off, and 100% had the right sign. So rev-vdW-DF2 missed our pass mark (0.2 eV and 25%, with differences under 50% off and 85% right in sign). Trends between faces are barely tested. No measured case had a halogen, a precursor or a large ligand, or was on Mo or a compound."], "this_network": {"fragments": 74, "steps": {"with a saddle": 140, "with no saddle on their lowest proposed path": 1, "with an estimated top": 2}, "layers": 11}, "how_steps_are_given": "Each functional's list is the reaction energy and the barrier (electronic, in eV), and log10 of the rate constant per second at 200, 300 and 400 °C. All are for the bare face, and count from reactants that lie apart, so crowding changes them. A rate is the constant times each reactant's coverage, and a landing's is for one site at its dose's pressure. The bonds and the prefactor are rev-vdW-DF2's, and the prefactor goes with the electronic barrier at 300 °C. The lists of fastest steps rank only scissions, chosen transfers and desorption, and not additions or most other reverse steps, which may be faster.", "cycle": {"simulation": "rev-vdW-DF2's at 250 °C", "outcome": "self-limited growth", "its last cycle's balance for each Rh atom, to two figures, without traces but with side reactions, which an endless supply of gas can make huge": "Rh(acac)3(g) + 2 H2(g) + 15 O2(g) → Rh(s) + 9 CO2(g) + 6 CO(g) + 12 H2O(g)", "route": "One closed route along that cycle's net flows, for one unit of Rh. Others run beside it, so its net reaction needn't be the balance. On balance this route takes up no H2.", "net": {"reaction": "Rh(acac)3(g) + 57/4 O2(g) → Rh(s) + 9 CO2(g) + 6 CO(g) + 21/2 H2O(g)", "electronic energy, and free energy at 200, 300 and 400 °C with each gas at 1 bar, in eV": {"rev-vdW-DF2": [-51.48, -59.01, -60.52, -62.03], "r²SCAN+rVV10": [-50.09, -57.62, -59.13, -60.64], "optB88-vdW": [-51.47, -58.99, -60.51, -62.01], "RPBE": [-52.45, -59.98, -61.49, -63.0]}, "agreement": "The functionals agree on the sign at 300 °C, where they differ by up to 2.36 eV, or 4% of its mean size.", "by_other_methods": {"about": "Enthalpy at 298 K, partly from measurement. The gases and the solid's free atoms are in each method, in Gaussians, with rev-vdW-DF2's vibrations. The atoms condense by their elements' measured enthalpies of sublimation (CRC Handbook, 2000), and a compound forms from its elements in rev-vdW-DF2. It has no spin–orbit coupling, whose lowering of a heavy atom would put deposition further downhill. No rate or simulation uses it. Against the tabulated enthalpies of 12 reductions of gaseous halides and oxides by H₂, the mean absolute error was 0.46 eV (20% of the mean size) in ωB97M-V, 0.55 (23%) in ωB97M(2) and 0.35 (15%) in CCSD(T). So ωB97M-V missed our pass mark (0.5 eV and 15%). On the 26 reactions by which the slabs' methods were checked, the mean absolute error was 0.72 eV (21% of the mean size) in ωB97M-V, 0.85 (25%) in ωB97M(2) and 0.32 (9.4%) in CCSD(T). On the 3 that burn ligands, the mean absolute error was 1.68 eV (2.7% of the mean size) in ωB97M-V, 1.68 (2.7%) in ωB97M(2) and 0.32 (2.1%) in CCSD(T) (on the 1 that gave a value). No scored case had Rh or Ir.", "enthalpy_at_25_°C_eV": {"ωB97M-V": -57.26, "ωB97M(2)": -57.24}}}, "doses": [{"dose": "Rh(acac)3", "sum": "Rh(acac)3(g) → Rh(s) + 6 CO(g) + 21/2 H2(g) + 9 C*", "steps": [{"step": "Rh(acac)3(g) → Rh(acac)3*", "rev-vdW-DF2": [-2.85, 0.0, 3.6, 3.6, 3.5], "r²SCAN+rVV10": [-3.71, 0.0, 3.6, 3.6, 3.5], "optB88-vdW": [-2.92, 0.0, 3.6, 3.6, 3.5], "RPBE": [0.83, 0.83, -13.5, -12.0, -10.9]}, {"step": "Rh(acac)3* → Rh(CH3C(O)CHC(CH2)O)(acac)2* + H*", "rev-vdW-DF2": [-1.94, 0.38, 10.1, 10.5, 10.9], "r²SCAN+rVV10": [-2.32, 0.37, 10.1, 10.6, 10.9], "optB88-vdW": [-1.81, 0.46, 9.2, 9.8, 10.3], "RPBE": [-0.57, 0.47, 9.0, 9.7, 10.2], "bonds_at_the_saddle": "C–H 1.50 Å", "log10_prefactor": 13.9}, {"step": "Rh(CH3C(O)CHC(CH2)O)(acac)2* → Rh(acac)2* + CH3C(O)CHC(CH2)O*", "rev-vdW-DF2": [-0.27, 1.0, 2.9, 4.7, 5.9], "r²SCAN+rVV10": [-0.36, 1.04, 2.5, 4.3, 5.6], "optB88-vdW": [-0.15, 1.05, 2.3, 4.2, 5.5], "RPBE": [-0.11, 1.12, 1.6, 3.6, 5.0], "bonds_at_the_saddle": "Rh–O 2.85 Å", "log10_prefactor": 13.5}, {"step": "Rh(acac)2* → Rh(CH3C(O)CHC(CH2)O)(acac)* + H*", "rev-vdW-DF2": [-0.38, 0.31, 10.3, 10.7, 11.0], "r²SCAN+rVV10": [-0.43, 0.32, 10.1, 10.6, 10.9], "optB88-vdW": [-0.35, 0.36, 9.8, 10.3, 10.6], "RPBE": [-0.42, 0.24, 11.0, 11.3, 11.5], "bonds_at_the_saddle": "C–H 1.38 Å", "log10_prefactor": 13.4}, {"step": "Rh(CH3C(O)CHC(CH2)O)(acac)* → Rh(acac)* + CH3C(O)CHC(CH2)O*", "note": "Its top is the highest of several saddles.", "rev-vdW-DF2": [-0.23, 1.28, 0.6, 2.9, 4.5], "r²SCAN+rVV10": [-0.29, 1.29, 0.4, 2.7, 4.4], "optB88-vdW": [-0.09, 1.31, 0.2, 2.6, 4.2], "RPBE": [-0.03, 1.33, 0.0, 2.4, 4.1], "bonds_at_the_saddle": "Rh–O 2.15 Å", "log10_prefactor": 14.1}, {"step": "Rh(acac)* → Rh(CH3C(O)CHC(CH2)O)* + H*", "rev-vdW-DF2": [-0.39, 0.3, 10.7, 11.1, 11.4], "r²SCAN+rVV10": [-0.46, 0.26, 11.1, 11.5, 11.7], "optB88-vdW": [-0.33, 0.32, 10.5, 10.9, 11.2], "RPBE": [-0.24, 0.34, 10.3, 10.8, 11.1], "bonds_at_the_saddle": "C–H 1.40 Å", "log10_prefactor": 13.7}, {"step": "Rh(CH3C(O)CHC(CH2)O)* → Rh* + CH3C(O)CHC(CH2)O*", "rev-vdW-DF2": [0.05, 2.2, 4.0, 5.3], "r²SCAN+rVV10": [-0.01, 0.92, 3.0, 4.7, 5.8], "optB88-vdW": [0.04, 0.96, 2.4, 4.2, 5.5], "RPBE": [0.17, 1.09, 1.2, 3.2, 4.6], "bonds_at_the_saddle": "Rh–C 3.07 Å", "log10_prefactor": 12.7}, {"step": "CH3C(O)CHC(CH2)O* → CH2C(O)CHC(CH2)O* + H*", "times": "3", "rev-vdW-DF2": [-0.44, 0.26, 11.3, 11.6, 11.8], "r²SCAN+rVV10": [-0.57, 0.2, 12.0, 12.2, 12.3], "optB88-vdW": [-0.39, 0.34, 10.5, 10.9, 11.2], "RPBE": [-0.29, 0.38, 10.1, 10.6, 10.9], "bonds_at_the_saddle": "C–H 1.41 Å", "log10_prefactor": 13.9}, {"step": "CH2C(O)CHC(CH2)O* → CH2C(O)CHC(CH)O* + H*", "times": "3", "rev-vdW-DF2": [0.24, 0.77, 6.3, 7.6, 8.4], "r²SCAN+rVV10": [0.24, 0.81, 6.0, 7.2, 8.1], "optB88-vdW": [0.32, 0.86, 5.4, 6.8, 7.8], "RPBE": [0.25, 0.78, 6.3, 7.5, 8.4], "bonds_at_the_saddle": "C–H 1.61 Å", "log10_prefactor": 14.3}, {"step": "CH2C(O)CHC(CH)O* → CH2C(O)CHC(C)O* + H*", "times": "3", "rev-vdW-DF2": [-0.04, 0.64, 8.2, 9.2, 9.9], "r²SCAN+rVV10": [-0.04, 0.69, 7.6, 8.7, 9.5], "optB88-vdW": [0.03, 0.71, 7.4, 8.6, 9.4], "RPBE": [-0.2, 0.48, 9.8, 10.6, 11.1], "bonds_at_the_saddle": "C–H 1.42 Å", "log10_prefactor": 14.8}, {"step": "CH2C(O)CHC(C)O* → CH2C(O)CHCO* + C*", "times": "3", "rev-vdW-DF2": [-1.03, 0.89, 4.2, 5.8, 6.9], "r²SCAN+rVV10": [-1.3, 0.89, 4.2, 5.8, 6.9], "optB88-vdW": [-0.93, 0.95, 3.6, 5.3, 6.5], "RPBE": [-0.67, 1.0, 3.0, 4.8, 6.1], "bonds_at_the_saddle": "C–C 1.82 Å", "log10_prefactor": 13.6}, {"step": "CH2C(O)CHCO* → CHC(O)CHCO* + H*", "times": "3", "rev-vdW-DF2": [0.38, 0.96, 4.5, 6.1, 7.2], "r²SCAN+rVV10": [0.39, 1.02, 3.9, 5.6, 6.7], "optB88-vdW": [0.45, 1.05, 3.6, 5.3, 6.5], "RPBE": [0.35, 0.94, 4.8, 6.3, 7.3], "bonds_at_the_saddle": "C–H 1.59 Å", "log10_prefactor": 14.5}, {"step": "CHC(O)CHCO* → CC(O)CHCO* + H*", "times": "3", "rev-vdW-DF2": [0.04, 0.68, 7.7, 8.8, 9.6], "r²SCAN+rVV10": [0.02, 0.72, 7.3, 8.5, 9.3], "optB88-vdW": [0.1, 0.74, 7.0, 8.3, 9.1], "RPBE": [-0.12, 0.53, 9.3, 10.1, 10.7], "bonds_at_the_saddle": "C–H 1.46 Å", "log10_prefactor": 14.8}, {"step": "CC(O)CHCO* → OCCHCO* + C*", "times": "3", "rev-vdW-DF2": [-0.56, 0.8, 5.5, 7.0, 8.0], "r²SCAN+rVV10": [-0.67, 0.82, 5.3, 6.8, 7.9], "optB88-vdW": [-0.52, 0.84, 5.2, 6.7, 7.8], "RPBE": [-0.46, 0.9, 4.5, 6.1, 7.3], "bonds_at_the_saddle": "C–C 2.14 Å", "log10_prefactor": 14.0}, {"step": "OCCHCO* → CHCO* + CO*", "times": "3", "rev-vdW-DF2": [-0.97, 0.23, 11.4, 11.8, 12.1], "r²SCAN+rVV10": [-0.96, 0.31, 10.6, 11.2, 11.5], "optB88-vdW": [-0.96, 0.26, 11.1, 11.6, 11.9], "RPBE": [-1.18, 0.07, 13.0, 13.1, 13.1], "bonds_at_the_saddle": "C–C 1.78 Å", "log10_prefactor": 13.9}, {"step": "CHCO* → CO* + CH*", "times": "3", "rev-vdW-DF2": [-1.21, 0.3, 10.0, 10.5, 10.9], "r²SCAN+rVV10": [-1.34, 0.27, 10.3, 10.7, 11.1], "optB88-vdW": [-1.17, 0.36, 9.4, 10.0, 10.4], "RPBE": [-1.23, 0.3, 10.0, 10.5, 10.8], "bonds_at_the_saddle": "C–C 1.59 Å", "log10_prefactor": 13.1}, {"step": "CO* → CO(g)", "times": "6", "rev-vdW-DF2": [2.12, 2.12, -6.1, -2.3, 0.3], "r²SCAN+rVV10": [2.33, 2.33, -8.4, -4.2, -1.3], "optB88-vdW": [2.06, 2.06, -5.5, -1.8, 0.7], "RPBE": [1.66, 1.66, -1.3, 1.7, 3.7], "log10_prefactor": 16.3}, {"step": "CH* → C* + H*", "times": "3", "rev-vdW-DF2": [-0.2, 0.64, 7.6, 8.6, 9.3], "r²SCAN+rVV10": [-0.31, 0.61, 8.0, 9.0, 9.6], "optB88-vdW": [-0.14, 0.74, 6.7, 7.8, 8.7], "RPBE": [-0.11, 0.73, 6.7, 7.9, 8.7], "bonds_at_the_saddle": "C–H 1.39 Å", "log10_prefactor": 14.3}, {"step": "2 H* → H2*, with no saddle by assumption", "times": "21/2", "note": "Many starts of H2* fell apart as they relaxed on the learned potential PET-MAD, so the simulation lets it split and rejoin with no saddle, beside any path that has one. DFT didn't test that.", "reaction_energy_eV": {"r²SCAN+rVV10": 1.2, "optB88-vdW": 0.89, "RPBE": 0.8}}, {"step": "H2* → H2(g)", "times": "21/2", "rev-vdW-DF2": [0.05, 0.05, 11.3, 11.2, 11.2], "r²SCAN+rVV10": [0.08, 0.08, 11.0, 11.0, 11.0], "optB88-vdW": [0.07, 0.07, 11.1, 11.1, 11.1], "RPBE": [-0.05, 0.0, 12.4, 12.1, 11.9], "log10_prefactor": 11.7}, {"step": "Rh* → Rh(s)", "reaction_energy_eV": {"rev-vdW-DF2": -0.83, "r²SCAN+rVV10": -0.84, "optB88-vdW": -0.76, "RPBE": -0.67}}]}, {"dose": "O2", "sum": "57/4 O2(g) + 9 C* → 9 CO2(g) + 21/2 O*", "steps": [{"step": "O2(g) → O2*", "times": "57/4", "rev-vdW-DF2": [-1.94, 0.0, 5.2, 5.1, 5.1], "r²SCAN+rVV10": [-1.91, 0.0, 5.2, 5.1, 5.1], "optB88-vdW": [-1.97, 0.0, 5.2, 5.1, 5.1], "RPBE": [-1.27, 0.0, 5.2, 5.1, 5.1]}, {"step": "O2* → 2 O*, with no saddle by assumption", "times": "57/4", "note": "Many starts of O2* fell apart as they relaxed on the learned potential PET-MAD, so the simulation lets it split and rejoin with no saddle, beside any path that has one. DFT didn't test that.", "reaction_energy_eV": {"rev-vdW-DF2": -2.43, "r²SCAN+rVV10": -2.73, "optB88-vdW": -2.43, "RPBE": -2.09}}, {"step": "C* + O* → CO*", "times": "9", "rev-vdW-DF2": [-0.24, 1.76, -6.1, -2.8, -0.5], "r²SCAN+rVV10": [-0.05, 1.95, -8.1, -4.5, -2.0], "optB88-vdW": [-0.37, 1.76, -6.1, -2.8, -0.5], "RPBE": [-0.64, 1.67, -5.1, -2.0, 0.2], "bonds_at_the_saddle": "C–O 1.87 Å", "log10_prefactor": 12.6}, {"step": "CO* + O* → CO2*", "times": "9", "rev-vdW-DF2": [0.68, 0.94, 2.1, 3.9, 5.1], "r²SCAN+rVV10": [0.67, 1.07, 0.8, 2.8, 4.1], "optB88-vdW": [0.71, 0.95, 2.0, 3.8, 5.0], "RPBE": [0.76, 0.96, 2.0, 3.7, 5.0], "bonds_at_the_saddle": "O–C 1.75 Å", "log10_prefactor": 12.1}, {"step": "CO2* → CO2(g)", "times": "9", "rev-vdW-DF2": [0.43, 0.43, 11.8, 12.6, 13.1], "r²SCAN+rVV10": [0.75, 0.75, 8.4, 9.8, 10.7], "optB88-vdW": [0.4, 0.4, 12.2, 12.9, 13.1], "RPBE": [-0.47, 0.0, 13.0, 13.1, 13.1], "log10_prefactor": 16.4}]}, {"dose": "H2", "sum": "21/2 H2(g) + 21/2 O* → 21/2 H2O(g)", "steps": [{"step": "H2(g) → H2*", "times": "21/2", "rev-vdW-DF2": [-0.05, 0.0, 5.8, 5.7, 5.7], "r²SCAN+rVV10": [-0.08, 0.0, 5.8, 5.7, 5.7], "optB88-vdW": [-0.07, 0.0, 5.8, 5.7, 5.7], "RPBE": [0.05, 0.05, 5.8, 5.7, 5.7]}, {"step": "H2* → 2 H*, with no saddle by assumption", "times": "21/2", "note": "Many starts of H2* fell apart as they relaxed on the learned potential PET-MAD, so the simulation lets it split and rejoin with no saddle, beside any path that has one. DFT didn't test that.", "reaction_energy_eV": {"r²SCAN+rVV10": -1.2, "optB88-vdW": -0.89, "RPBE": -0.8}}, {"step": "H* + O* → OH*", "times": "21", "rev-vdW-DF2": [-0.03, 0.83, 4.2, 5.7, 6.7], "r²SCAN+rVV10": [0.03, 0.97, 2.7, 4.4, 5.6], "optB88-vdW": [-0.06, 0.85, 3.9, 5.5, 6.5], "RPBE": [-0.17, 0.78, 4.7, 6.1, 7.1], "bonds_at_the_saddle": "O–H 1.44 Å", "log10_prefactor": 13.0}, {"step": "2 OH* → H2O* + O*", "times": "21/2", "rev-vdW-DF2": [0.34, 0.34, 9.6, 10.1, 10.4], "r²SCAN+rVV10": [0.41, 0.41, 8.8, 9.4, 9.9], "optB88-vdW": [0.37, 0.37, 9.5, 10.0, 10.3], "RPBE": [0.29, 0.29, 9.6, 10.1, 10.4], "bonds_at_the_saddle": "O–H 1.03 Å, H–O 1.56 Å", "log10_prefactor": 13.1}, {"step": "H2O* → H2O(g)", "times": "21/2", "rev-vdW-DF2": [0.52, 0.52, 9.7, 10.5, 11.0], "r²SCAN+rVV10": [0.65, 0.65, 8.3, 9.3, 10.0], "optB88-vdW": [0.53, 0.53, 9.6, 10.4, 10.9], "RPBE": [0.12, 0.12, 13.0, 13.1, 13.1], "log10_prefactor": 15.0}]}]}, "competing_reactions": {"fastest_steps_of_each_reactant_and_ligand": {"Rh(acac)3*": [{"step": "Rh(acac)3* → Rh(CH3C(O)CHC(CH2)O)(acac)2* + H*", "values": "as above"}, {"step": "Rh(acac)3* → Rh(acac)2* + acac*", "note": "Its top is the highest of several saddles.", "rev-vdW-DF2": [-1.78, 0.63, 6.5, 7.6, 8.4], "r²SCAN+rVV10": [-2.08, 0.64, 6.5, 7.6, 8.4], "optB88-vdW": [-1.6, 0.66, 6.2, 7.4, 8.2], "RPBE": [-0.65, 0.81, 4.7, 6.1, 7.2], "bonds_at_the_saddle": "Rh–O 2.06 Å", "log10_prefactor": 13.2}, {"step": "Rh(acac)3* + O* → Rh(CH3C(O)CHC(CH2)O)(acac)2* + OH*", "rev-vdW-DF2": [-1.97, 0.86, 4.3, 5.8, 6.8], "r²SCAN+rVV10": [-2.3, 0.94, 3.5, 5.1, 6.2], "optB88-vdW": [-1.87, 0.91, 3.9, 5.4, 6.4], "RPBE": [-0.74, 0.75, 5.5, 6.8, 7.6], "bonds_at_the_saddle": "C–H 1.35 Å, H–O 1.36 Å", "log10_prefactor": 13.3}, {"step": "Rh(acac)3* → Rh(acac)3(g)", "rev-vdW-DF2": [2.85, 2.85, -9.2, -3.7, 0.0], "r²SCAN+rVV10": [3.71, 3.71, -18.3, -11.2, -6.4], "optB88-vdW": [2.92, 2.92, -9.9, -4.3, -0.5], "RPBE": [-0.83, 0.0, 13.0, 13.1, 13.1], "log10_prefactor": 21.4}], "O2*": [{"step": "O2* → 2 O*", "rev-vdW-DF2": [-2.43, 0.05, 12.0, 12.1, 12.1], "r²SCAN+rVV10": [-2.73, 0.03, 12.1, 12.2, 12.2], "optB88-vdW": [-2.43, 0.04, 12.0, 12.1, 12.1], "RPBE": [-2.09, 0.08, 11.7, 11.8, 11.9], "bonds_at_the_saddle": "O–O 1.38 Å", "log10_prefactor": 12.5}, {"step": "O2* → O2(g)", "rev-vdW-DF2": [1.94, 1.94, -3.6, -0.2, 2.2], "r²SCAN+rVV10": [1.91, 1.91, -3.3, 0.1, 2.5], "optB88-vdW": [1.97, 1.97, -4.0, -0.4, 2.0], "RPBE": [1.27, 1.27, 3.4, 5.7, 7.2], "log10_prefactor": 16.9}], "H2*": [{"step": "H2* → 2 H*", "note": "Its lowest proposed path had no saddle. Any further barrier is the height of a pose on that path over the lowest one.", "rev-vdW-DF2": [0.01, 12.6, 12.7, 12.8], "r²SCAN+rVV10": [-1.2, 0.03, 12.4, 12.5, 12.6], "optB88-vdW": [-0.89, 0.01, 12.6, 12.7, 12.8], "RPBE": [-0.8, 0.0, 13.0, 13.1, 13.1], "log10_prefactor": 12.8}, {"step": "H2* → H2(g)", "values": "as above"}], "acac*": [{"step": "acac* → CH3C(O)CHC(CH2)O* + H*", "rev-vdW-DF2": [-0.43, 0.29, 10.1, 10.4, 10.6], "r²SCAN+rVV10": [-0.61, 0.18, 11.2, 11.3, 11.4], "optB88-vdW": [-0.36, 0.39, 9.0, 9.5, 9.8], "RPBE": [-0.03, 0.65, 6.2, 7.2, 7.9], "bonds_at_the_saddle": "C–H 1.43 Å", "log10_prefactor": 12.9}, {"step": "acac* + O* → CH3C(O)CHC(CH2)O* + OH*", "rev-vdW-DF2": [-0.46, 0.86, 4.3, 5.6, 6.6], "r²SCAN+rVV10": [-0.58, 0.91, 3.8, 5.2, 6.2], "optB88-vdW": [-0.43, 0.87, 4.2, 5.6, 6.6], "RPBE": [-0.2, 0.94, 3.4, 4.9, 6.0], "bonds_at_the_saddle": "C–H 1.41 Å, H–O 1.20 Å", "log10_prefactor": 13.2}]}, "the_precursor_alone": {"about": "One dose and purge of the precursor on the clean face at 400 °C, in rev-vdW-DF2's simulation.", "gases_given_off_less_taken_up_per_nm2": {"H2(g)": 8.1, "CO(g)": 4.6, "Rh(acac)3(g)": -0.77}, "left_on_each_nm2": {"C*": 6.9}, "one_of_its_routes": "Rh(acac)3(g) → Rh(s) + 6 CO(g) + 21/2 H2(g) + 9 C*", "steps": [{"step": "Rh(acac)3(g) → Rh(acac)3*", "values": "as above"}, {"step": "Rh(acac)3* → Rh(CH3C(O)CHC(CH2)O)(acac)2* + H*", "values": "as above"}, {"step": "Rh(CH3C(O)CHC(CH2)O)(acac)2* → Rh(acac)2* + CH3C(O)CHC(CH2)O*", "values": "as above"}, {"step": "Rh(acac)2* → Rh(CH3C(O)CHC(CH2)O)(acac)* + H*", "values": "as above"}, {"step": "Rh(CH3C(O)CHC(CH2)O)(acac)* → Rh(acac)* + CH3C(O)CHC(CH2)O*", "values": "as above"}, {"step": "Rh(acac)* → Rh(CH3C(O)CHC(CH2)O)* + H*", "values": "as above"}, {"step": "Rh(CH3C(O)CHC(CH2)O)* → Rh* + CH3C(O)CHC(CH2)O*", "values": "as above"}, {"step": "CH3C(O)CHC(CH2)O* → CH2C(O)CHC(CH2)O* + H*", "times": "3", "values": "as above"}, {"step": "CH2C(O)CHC(CH2)O* → CH2C(O)CHC(CH)O* + H*", "times": "3", "values": "as above"}, {"step": "CH2C(O)CHC(CH)O* → CH2C(O)CHC(C)O* + H*", "times": "3", "values": "as above"}, {"step": "CH2C(O)CHC(C)O* → CH2C(O)CHCO* + C*", "times": "3", "values": "as above"}, {"step": "CH2C(O)CHCO* → CHC(O)CHCO* + H*", "times": "3", "values": "as above"}, {"step": "CHC(O)CHCO* → CC(O)CHCO* + H*", "times": "3", "values": "as above"}, {"step": "CC(O)CHCO* → OCCHCO* + C*", "times": "3", "values": "as above"}, {"step": "OCCHCO* → CHCO* + CO*", "times": "3", "values": "as above"}, {"step": "CHCO* → CO* + CH*", "times": "3", "values": "as above"}, {"step": "CO* → CO(g)", "times": "6", "values": "as above"}, {"step": "CH* → C* + H*", "times": "3", "values": "as above"}, {"step": "2 H* → H2*, with no saddle by assumption", "times": "21/2", "values": "as above"}, {"step": "H2* → H2(g)", "times": "21/2", "values": "as above"}, {"step": "Rh* → Rh(s)", "values": "as above"}]}, "by_thermodynamics": {"about": "Each reactant's most favourable overall reaction by itself or with the film, whatever its rate, among the calculated solids and this network's gases, by rev-vdW-DF2's free energy at 300 °C.", "Rh(acac)3": {"reaction": "Rh(acac)3(g) → Rh(s) + 27/4 C(s) + 3 CO2(g) + 21/4 CH4(g)", "electronic energy, and free energy at 200, 300 and 400 °C with each gas at 1 bar, in eV": {"rev-vdW-DF2": [-4.12, -9.22, -10.18, -11.11], "r²SCAN+rVV10": [-3.84, -8.94, -9.89, -10.83], "optB88-vdW": [-4.01, -9.11, -10.07, -11.0], "RPBE": [-4.95, -10.05, -11.01, -11.94]}, "agreement": "The functionals agree on the sign at 300 °C, where they differ by up to 1.12 eV, or 11% of its mean size."}, "O2": {"reaction": "Rh(s) + O2(g) → RhO2(s)", "electronic energy, and free energy at 200, 300 and 400 °C with each gas at 1 bar, in eV": {"rev-vdW-DF2": [-2.83, -1.84, -1.65, -1.45], "r²SCAN+rVV10": [-3.03, -2.04, -1.85, -1.66], "optB88-vdW": [-3.05, -2.07, -1.87, -1.68], "RPBE": [-1.83, -0.85, -0.65, -0.46]}, "agreement": "The functionals agree on the sign at 300 °C, where they differ by up to 1.22 eV, or 81% of its mean size."}, "H2": "none"}, "decomposition_in_the_gas": {"method": "Single points in Gaussian bases in our DFT code, on PBE0-D3(BJ) structures, for the single steps that a search with the learned potential OrbMol-v2 found likeliest. Saddles have transition-state theory's rates, and bonds that break without one a ceiling, from rejoining at every collision. The rates are for 10 Pa of the vapour in 100 Pa of N2, and are forward ones alone, so less is lost where the products rejoin. Surfaces, chains and routes of several steps aren't counted, and can be far faster. Against 5 measured rates of silanes' and aluminium alkyls' eliminations at high pressure, the rates were off by a mean factor of 18.1 in ωB97M-V, 19.8 in PBE0-D3(BJ) and 86.0 in r²SCAN-D4. As free-energy barriers, in ωB97M-V, 8 differences between them of over 0.2 eV (0.68 on average) were 29% off, and 100% had the right sign. So ωB97M-V missed our pass mark (tenfold, with differences under 50% off and 85% right in sign). No transition metal's rate was checked, nor the slowing at low pressure. These rates aren't in the simulation.", "Rh(acac)3": {"fastest_at_400_°C": "Rh(acac)3 → Rh(acac)2 + acac", "log10 of a ceiling on the calculated channels' forward rate per second at 200, 300 and 400 °C": {"ωB97M-V": [-8.3, -3.0, 0.8], "PBE0-D3(BJ)": [-8.3, -2.9, 0.8], "r²SCAN-D4": [-11.1, -5.8, -1.7], "ωB97M(2)": [-11.8, -5.9, -1.7]}}, "O2": {"fastest_at_400_°C": "O2 → 2 O", "log10 of a ceiling on the calculated channels' forward rate per second at 200, 300 and 400 °C": {"ωB97M-V": [-48.3, -38.7, -32.0], "PBE0-D3(BJ)": [-49.1, -39.4, -32.5], "r²SCAN-D4": [-51.4, -41.2, -34.1], "ωB97M(2)": [-47.9, -38.4, -31.7], "CCSD(T)": [-45.8, -36.6, -30.2]}}, "H2": {"fastest_at_400_°C": "H2 → 2 H", "log10 of a ceiling on the calculated channels' forward rate per second at 200, 300 and 400 °C": {"ωB97M-V": [-39.8, -31.6, -25.8], "PBE0-D3(BJ)": [-38.0, -30.1, -24.5], "r²SCAN-D4": [-39.4, -31.3, -25.6], "ωB97M(2)": [-39.8, -31.6, -25.8], "CCSD(T)": [-40.2, -31.9, -26.1]}}}}, "simulated_growth": {"about": "Simulated every 25 °C. Growth is the metal's atoms a nm² in the last cycle, and counts from 0.15. It's unlimited, as in chemical vapour deposition, if it's over 30 or if a dose of the precursor by itself still deposits over a quarter as much after 200 to 1,900 s of it, on the shared steps, which lack any traps or routes that this cycle's add. That deposit may then still be changing, by tenfold or more. What one reactant deposits otherwise is named at about that share, and etching is a net loss of the metal. Such rates assume an endless supply of gas. Self-limited growth needn't be saturated, since the cycle may clear the residues that stop a reactant by itself. A window is where growth is self-limited, the metal's share of the deposit is within 9 at.% of the film's, the precursor doesn't go on depositing with its residues, and no foreign solid is named. One is named only if it's favoured at the end of every dose (in unlimited growth, of the precursor's), among the elements and the incomplete set of compounds, nearly all binary, that were calculated. The face also has to hold over one atom a nm² of each of its foreign elements, even if only in whole ligands, so a solid may be favoured within a window too. Of several, the one that gains most for each of its atoms is named, though another may be more stable. Where the cycles swing, and no solid passes that test in all of them, one that passes it in over half of them is named. All four functionals put every checked deposition from a halide, a carbonyl or RuO4 too far uphill, by about half of its enthalpy's mean size, so a lack of growth, or etching, may be false even where they agree.", "doubt": "The precursor's carbon has no sink in the model's main runs, so any that stays shuts the face, and limits the growth by assumption. A lack of deposition by the precursor alone, or a window's upper end, is therefore no sign that it's stable. In the other limit, if its carbon can also become graphite with no barrier, which may be too easy, the precursor alone first goes on depositing at 225 °C in rev-vdW-DF2. Only bare C atoms and chains become graphite, so any other fragments can jam the face, and delay that by over 100 K. RhO2 leaves as fast as its vapour pressure in the model allows at 350 to 425 °C in RPBE. That rate is an upper bound, and the pressure can be several powers of ten off, so any etching, onset or end of growth there is unsure. At 100 °C in rev-vdW-DF2; 125 °C in optB88-vdW the cycles don't settle, but swing, and their mean is given. Such swings need the model's uniform layer, and may not be real. Up to 400 °C the film is etched as RhO2 in only some functionals (375 to 400 °C in RPBE), so that may be their error. At 375 °C that gas's vapour pressure is about 1e-17 Pa in rev-vdW-DF2, 1e-23 Pa in r²SCAN+rVV10, 1e-18 Pa in optB88-vdW and 1e-5 Pa in RPBE. Near or below the simulated amounts of O*, DFT's layers rebuild the face or react, so their saturation is unsure, and a real face may go on reacting.", "rev-vdW-DF2": {"outcomes": {"50 °C": "no growth of Rh", "75 to 650 °C": "self-limited growth"}, "°C": [100, 150, 200, 250, 300, 350, 400], "Rh in a cycle": [0.42, 0.65, 0.82, 0.81, 0.79, 0.77, 0.77], "Rh from the precursor alone, with no sink for its carbon": [0.0056, 0, 0, 0, 0, 0, 0], "Rh from the precursor alone, if its residues can form solids, and its carbon graphite, with no barrier": [0.0091, 0, 0.086, 1.6, 15, 110, 430], "where_the_layer_swings_from_cycle_to_cycle_so_that_the_last_ones'_mean_is_given": "100 °C", "C left in broken ligands by its first dose": [8.5, 10, 7.5, 7.3, 7.1, 6.9, 6.9], "at_50_°C_where_the_cycles_give_no_growth": {"left_on_each_nm2": {"H*": 5.1, "Rh(CH3C(O)CHC(CH2)O)*": 0.88, "C*": 0.58, "CH2C(O)CHC(C)O*": 0.28}, "most_limiting_step": "Rh(CH3C(O)CHC(CH2)O)* → Rh* + CH3C(O)CHC(CH2)O*, in the dose and purge of H2. Its barrier on the bare face is 0.99 eV. Made ten times faster both ways, it raises the growth a few cycles later from 0.12 to 0.2, the most of 36 tried that pile up no residue. Over the last 20 of 200 more cycles the mean growth is 0.2 with that haste, and 0.12 without. It makes a bare adatom, which real growth may not need."}}, "r²SCAN+rVV10": {"outcomes": {"50 °C": "no growth of Rh", "75 to 650 °C": "self-limited growth"}, "°C": [100, 150, 200, 250, 300, 350, 400], "Rh in a cycle": [0.4, 0.59, 0.84, 0.83, 0.81, 0.77, 0.77], "Rh from the precursor alone, with no sink for its carbon": [0, 0, 0, 0, 0, 0, 0], "Rh from the precursor alone, if its residues can form solids, and its carbon graphite, with no barrier": [0.0052, 0, 0.01, 0.28, 4.2, 33, 180], "where_the_layer_swings_from_cycle_to_cycle_so_that_the_last_ones'_mean_is_given": "100 to 125 °C", "C left in broken ligands by its first dose": [8.3, 10, 11, 7.5, 7.3, 6.9, 6.9], "at_50_°C_where_the_cycles_give_no_growth": {"left_on_each_nm2": {"H*": 14, "CC(O)CHC(O)O*": 1.8, "CH2C(O)CHC(CH2)O*": 0.97, "CH2C(O)CHC(C)O*": 0.32}, "most_limiting_step": "The face is still slowly filling with C and O, of which the doses remove less than they bring."}}, "optB88-vdW": {"outcomes": {"50 °C": "no growth of Rh", "75 to 650 °C": "self-limited growth"}, "°C": [100, 150, 200, 250, 300, 350, 400], "Rh in a cycle": [0.41, 0.52, 0.81, 0.81, 0.79, 0.77, 0.77], "Rh from the precursor alone, with no sink for its carbon": [0, 0, 0, 0, 0, 0, 0], "Rh from the precursor alone, if its residues can form solids, and its carbon graphite, with no barrier": [0, 0.0072, 0.17, 3.5, 37, 300, 1300], "still_changing_in_the_last_cycle": "50 °C", "where_the_layer_swings_from_cycle_to_cycle_so_that_the_last_ones'_mean_is_given": "100 to 125 °C", "C left in broken ligands by its first dose": [7.9, 9.2, 7.5, 7.2, 7.1, 6.9, 6.9], "at_50_°C_where_the_cycles_give_no_growth": {"left_on_each_nm2": {"H*": 1.9, "CC(O)CHC(O)O*": 1.8, "CH2C(O)CHC(C)O*": 0.61, "C*": 0.1}, "most_limiting_step": "CH2C(O)CHC(C)O* → CH2C(O)CHCO* + C*, in the dose and purge of H2. Its barrier on the bare face is 0.95 eV. Made ten times faster both ways, it raises the growth a few cycles later from 0.011 to 0.038, the most of 36 tried that pile up no residue. Over the last 20 of 200 more cycles the mean growth is 0.05 with that haste, and 0.011 without."}}, "RPBE": {"outcomes": {"50 to 350 °C": "no growth of Rh", "375 to 650 °C": "etching"}, "°C": [100, 150, 200, 250, 300, 350, 400], "Rh in a cycle": [0, 0, 0, 0, 0, -0.065, -2.2], "Rh from the precursor alone, with no sink for its carbon": [0, 0, 0, 0, 0, 0, 0], "Rh from the precursor alone, if its residues can form solids, and its carbon graphite, with no barrier": [0, 0, 0, 0, 0, 0, 0], "C left in broken ligands by its first dose": [0, 0, 0, 0, 0, 0, 0], "at_350_°C_where_the_cycles_give_no_growth": {"left_on_each_nm2": {}}}, "rev-vdW-DF2, if every adsorbate crowds every other": {"50 °C": "no growth of Rh", "75 to 650 °C": "self-limited growth"}}, "one_simulated_cycle": {"about": "Cycle 3 of rev-vdW-DF2's simulation at 250 °C, on each nm². Only the largest amounts are given.", "doses": [{"dose": "Rh(acac)3", "gases_given_off_less_taken_up": {"H2(g)": 8.5, "CO(g)": 4.9, "Rh(acac)3(g)": -0.81}, "left_after_its_purge": {"C*": 7.3}}, {"dose": "O2", "gases_given_off_less_taken_up": {"O2(g)": -12, "CO2(g)": 7.3}, "left_after_its_purge": {"O*": 10}}, {"dose": "H2", "gases_given_off_less_taken_up": {"H2(g)": -10, "H2O(g)": 10}, "left_after_its_purge": {}}]}, "simulated_window_up_to_400_°C": {"rev-vdW-DF2": "75 to 400 °C", "r²SCAN+rVV10": "75 to 400 °C", "optB88-vdW": "75 to 400 °C", "RPBE": "none", "agreement": "The functionals disagree on whether there is one.", "rev-vdW-DF2, if every adsorbate crowds every other": "75 to 400 °C", "what the precursor's own deposition leaves of each window if its carbon can also become graphite with no barrier": {"rev-vdW-DF2": "75 to 200 °C", "r²SCAN+rVV10": "75 to 225 °C", "optB88-vdW": "75 to 200 °C"}, "caveat": "Within rev-vdW-DF2's window, a long dose of the precursor by itself favours solid C. It might go on decomposing on that solid, which the model can't show, so a real window may end far lower.", "solids_within_a_cycle": "At 250 °C rev-vdW-DF2 favours solid C after Rh(acac)3, by 0.67 eV an atom; and RhO2 after O2, by 0.48 eV an atom. The model keeps such atoms on top, for another dose to remove, so a real film may be less pure, or that solid."}}